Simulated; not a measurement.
{"formula": "Ba2ScAlSe5", "space_group": "Cmc2_1", "property": "spin–orbit splittings at the band edges", "method": {"name": "r²SCAN with spin–orbit coupling", "program": "dft", "known_error": "In our tests on 11 semiconductors with no atom heavier than tellurium, r²SCAN's split-off energies were typically 5% under the measured ones (in Carrier and Wei, arXiv:cond-mat/0403409), while its gaps are usually too narrow, and its spin splittings have had only one test against measurement (Sakano et al., arXiv:1205.3005)."}, "notes": ["The bands, and so the gap, were made self-consistent with spin–orbit coupling, with no atom moved.", "Coordinates of k are in the reciprocal axes of the conventional cell.", "The remaining notes are on the crystal's structure and ground state.", "The gap in r²SCAN+rVV10 is typically 20 to 30% too narrow, by our tests."], "caution": "Some of these results are doubtful; see the notes after them.", "structure": {"cell": {"a": 4.107, "b": 18.557, "c": 13.191}, "sites": [["Ba", "4a", 0, 0.1207, 0], ["Ba", "4a", 0, 0.1304, 0.3662], ["Sc", "4a", 0, 0.2075, 0.661], ["Al", "4a", 0, 0.4378, 0.2542], ["Se", "4a", 0, 0.0498, 0.6521], ["Se", "4a", 0, 0.2955, 0.0291], ["Se", "4a", 0, 0.3124, 0.306], ["Se", "4a", 0, 0.3462, 0.6806], ["Se", "4a", 0, 0.5, 0.4079]], "relaxed_in": "r²SCAN+rVV10", "starting_structure": "a calculated one from the Alexandria database"}, "values": {"r²SCAN_gap_without_the_coupling_eV": 1.88, "r²SCAN_gap_with_the_coupling_eV": 1.77, "valence_top_at": "Γ", "conduction_bottom_at": "zone-boundary point k = (0, 1, 0)", "valence_spin_splitting_meV": 0, "valence_spin_splitting_coefficient_α_eV_Å": "under 0.05", "conduction_spin_splitting_meV": 0, "conduction_spin_splitting_coefficient_α_eV_Å": "under 0.05"}, "ground_state": {"method": "r²SCAN+rVV10", "program": "dft", "energy_above_hull_meV_per_atom": 9, "magnetic_order": "none"}, "notes_on_the_results": {"notes": ["Without the coupling, the valence edge at Γ has three levels within 99 meV. With it, the second pair of levels there lies 68 meV lower than the first, and the third 253 meV lower. The closest fit to one threefold level has a split-off energy of 208 meV. That doesn't count as a value, since without the coupling another level lies only 93 meV beyond them, and may be among those pairs.", "Without the coupling, the conduction edge isn't a threefold level that lies clear of the other bands, so it gets no split-off energy.", "Spins at the valence edge: the band's two branches lie within 1 meV of each other. Near Γ they have no splitting that is linear in k, or one with a coefficient under 0.05 eV Å. The fit gives about 0.026, which is too small to be resolved here.", "Spins at the conduction edge: the band's two branches lie within 1 meV of each other. Near the zone-boundary point k = (0, 1, 0) they have no splitting that is linear in k, or one with a coefficient under 0.05 eV Å. The fit gives about 0.021, which is too small to be resolved here."]}, "run_times": {"this_property": ["r²SCAN single point, 2 runs (18 atoms): 22 s (20 k-points) and 52 s (80 k-points) on 4 vCPUs (AMD EPYC).", "r²SCAN single point with band energies (18 atoms, 20 k-points, bands at 48 k-points): 25 s on 16 vCPUs (AMD EPYC).", "r²SCAN single point with band energies (18 atoms, 20 k-points, bands at 8 k-points): 57 s on 4 vCPUs (Intel Xeon).", "r²SCAN+SOC single point with band energies (18 atoms, 20 k-points, with a search for the band edges over many further k-points): 2.8 min on 16 vCPUs (AMD EPYC).", "Together these used 60 vCPU-minutes."]}}